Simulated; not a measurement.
{"material": "amorphous Ti₀.₈Hf₀.₂O₁.₄₅N₀.₃₆ on GaN", "family": "amorphous insulators on GaN and silicon carbide", "design": {"channel": "GaN", "host": "Ti", "guest": "Hf", "share": 0.2, "nitrogen": 0.2}, "what": "one periodic stack of amorphous Ti₀.₈Hf₀.₂O₁.₄₅N₀.₃₆ and GaN(0001), with two interfaces", "formula": "Ga120Hf8Ti32H18N136O65", "method": "Quenched from the melt with the learned potential PET-MAD, and partly relaxed in r²SCAN with the channel's inner planes held. The barriers use this stack's line-up, HSE06 edges for the channel, and dielectric-dependent PBE0 edges for the vibrating glass. The channel is two mirrored halves, whose backs are capped with hydrogen and face each other across a gap.", "check_against_measurements": {"summary": "Barriers for holes were compared with 18 photoemission values from three groups, mostly of simple oxides on GaN. A change of insulator within one group's values was 0.63 eV off, against 1.03 eV for predicting no change, but among the metal oxides alone it was hardly better than predicting no change. Barriers for electrons failed the same check (1.6 eV off, no better than no change), and oxynitrides, the interface's own dipole and the other properties are unchecked.", "properties": {"barrier for holes": {"bar": "missed, with an error in a change of 0.63 eV, where 0.5 was allowed and predicting no change gives 1.03", "least_change_taken_as_resolved": "0.65 eV"}}, "failed": {"barrier for electrons": "an error in a change of 1.63 eV, against a bar of 0.50 and 1.60 for predicting no change"}}, "known_limit": "Against 12 measured cases on GaN and SiC, ten of this method's conduction edges were within about 0.8 eV, as often high as low. MgO's was about 3 eV too low, and that of an oxide of Al and Ti 1.5 eV too high. So a change in the barrier for electrons between insulators was no better than predicting none.", "caveats": ["By our own rule, a cell is partly crystallised if its cations' strongest Bragg peak is over half a perfect crystal's. Glassy ones have 0.15 to 0.4 of it, and some lie between.", "The hybrid's gaps of these glasses can miss those of real films by about 2 eV either way. Silica's is 9.9 eV against a measured 8.9 (Afanas'ev and Stesmans, 2000), and MgO's barriers on GaN are 2.3 eV for holes and 0.1 for electrons, against a measured 1.2 and 2.8 (Supardan and colleagues, 2019)."], "against_photoemission": "This very pair wasn't compared. In the check's TiO₂ on GaN, the insulator's conduction edge over the channel's valence edge is 0.53 eV above one group's measured value, and the barrier for holes is 0.34 eV above one group's measured value. Nitrogen moves the valence edge, and this design may miss by another amount.", "quench_ps": 13.8, "partly_crystallised": false, "strongest_bragg_peak_of_the_cations": 0.46, "barriers_ev": {"electrons": 0.203, "holes": 0.455}, "r2scan_gap_at_one_k_point_ev": 2.182, "largest_force_left_ev_angstrom": 0.063, "structure_from_learned_potential": {"lattice_angstrom": [[9.567, 5.524, 0.0], [-9.567, 5.524, 0.0], [0.0, 0.0, 45.587]], "sites_fractional": [["Ga", 0.9964, 0.4996, 0.6145], ["Ga", 0.1636, 0.8301, 0.6145], ["Ga", 0.9954, 0.9974, 0.6162], ["Ga", 0.1654, 0.3319, 0.6151], ["Ga", 0.3324, 0.6635, 0.6144], ["Ga", 0.3298, 0.1632, 0.6151], ["Ga", 0.495, 0.4944, 0.6161], ["Ga", 0.663, 0.8326, 0.616], ["Ga", 0.4974, 0.999, 0.6152], ["Ga", 0.6628, 0.3334, 0.6142], ["Ga", 0.8324, 0.667, 0.6164], ["Ga", 0.826, 0.1625, 0.6152], ["N", 0.1659, 0.6634, 0.6009], ["N", 0.3309, 0.9982, 0.6009], ["N", 0.1629, 0.1635, 0.6021], ["N", 0.3322, 0.4979, 0.6007], ["N", 0.4969, 0.8325, 0.6013], ["N", 0.4954, 0.3303, 0.6007], ["N", 0.6631, 0.6641, 0.603], ["N", 0.8296, 0.9981, 0.6012], ["N", 0.6627, 0.1662, 0.6009], ["N", 0.8299, 0.5003, 0.601], ["N", 0.9971, 0.8319, 0.6012], ["N", 0.9956, 0.3303, 0.6025], ["Ga", 0.1671, 0.6665, 0.5582], ["Ga", 0.3333, 1.0, 0.5584], ["Ga", 0.1661, 0.1659, 0.5588], ["Ga", 0.3336, 0.4998, 0.5583], ["Ga", 0.5, 0.8336, 0.5585], ["Ga", 0.4993, 0.333, 0.5583], ["Ga", 0.6663, 0.6663, 0.5593], ["Ga", 0.833, 0.9996, 0.5587], ["Ga", 0.6662, 0.1664, 0.5583], ["Ga", 0.8329, 0.5005, 0.5584], ["Ga", 0.9994, 0.8331, 0.5586], ["Ga", 0.9994, 0.3328, 0.5589], ["N", 0.0, 0.5, 0.5445], ["N", 0.1667, 0.8333, 0.5445], ["N", 0.0, 0.0, 0.5445], ["N", 0.1667, 0.3333, 0.5445], ["N", 0.3333, 0.6667, 0.5445], ["N", 0.3333, 0.1667, 0.5445], ["N", 0.5, 0.5, 0.5445], ["N", 0.6667, 0.8333, 0.5445], ["N", 0.5, 0.0, 0.5445], ["N", 0.6667, 0.3333, 0.5445], ["N", 0.8333, 0.6667, 0.5445], ["N", 0.8333, 0.1667, 0.5445], ["Ga", 0.0, 0.5, 0.5015], ["Ga", 0.1667, 0.8333, 0.5015], ["Ga", 0.0, 0.0, 0.5015], ["Ga", 0.1667, 0.3333, 0.5015], ["Ga", 0.3333, 0.6667, 0.5015], ["Ga", 0.3333, 0.1667, 0.5015], ["Ga", 0.5, 0.5, 0.5015], ["Ga", 0.6667, 0.8333, 0.5015], ["Ga", 0.5, 0.0, 0.5015], ["Ga", 0.6667, 0.3333, 0.5015], ["Ga", 0.8333, 0.6667, 0.5015], ["Ga", 0.8333, 0.1667, 0.5015], ["N", 0.1667, 0.6667, 0.4875], ["N", 0.3333, 1.0, 0.4875], ["N", 0.1667, 0.1667, 0.4875], ["N", 0.3333, 0.5, 0.4875], ["N", 0.5, 0.8333, 0.4875], ["N", 0.5, 0.3333, 0.4875], ["N", 0.6667, 0.6667, 0.4875], ["N", 0.8333, 1.0, 0.4875], ["N", 0.6667, 0.1667, 0.4875], ["N", 0.8333, 0.5, 0.4875], ["N", 0.0, 0.8333, 0.4875], ["N", 1.0, 0.3333, 0.4875], ["Ga", 0.1667, 0.6667, 0.4446], ["Ga", 0.3333, 1.0, 0.4446], ["Ga", 0.1667, 0.1667, 0.4446], ["Ga", 0.3333, 0.5, 0.4446], ["Ga", 0.5, 0.8333, 0.4446], ["Ga", 0.5, 0.3333, 0.4446], ["Ga", 0.6667, 0.6667, 0.4446], ["Ga", 0.8333, 1.0, 0.4446], ["Ga", 0.6667, 0.1667, 0.4446], ["Ga", 0.8333, 0.5, 0.4446], ["Ga", 0.0, 0.8333, 0.4446], ["Ga", 1.0, 0.3333, 0.4446], ["N", 0.0, 0.5, 0.4305], ["N", 0.1667, 0.8333, 0.4305], ["N", 0.0, 0.0, 0.4305], ["N", 0.1667, 0.3333, 0.4305], ["N", 0.3333, 0.6667, 0.4305], ["N", 0.3333, 0.1667, 0.4305], ["N", 0.5, 0.5, 0.4305], ["N", 0.6667, 0.8333, 0.4305], ["N", 0.5, 0.0, 0.4305], ["N", 0.6667, 0.3333, 0.4305], ["N", 0.8333, 0.6667, 0.4305], ["N", 0.8333, 0.1667, 0.4305], ["Ga", 0.0, 0.5, 0.3876], ["Ga", 0.1667, 0.8333, 0.3876], ["Ga", 0.0, 0.0, 0.3876], ["Ga", 0.1667, 0.3333, 0.3876], ["Ga", 0.3333, 0.6667, 0.3876], ["Ga", 0.3333, 0.1667, 0.3876], ["Ga", 0.5, 0.5, 0.3876], ["Ga", 0.6667, 0.8333, 0.3876], ["Ga", 0.5, 0.0, 0.3876], ["Ga", 0.6667, 0.3333, 0.3876], ["Ga", 0.8333, 0.6667, 0.3876], ["Ga", 0.8333, 0.1667, 0.3876], ["N", 0.1667, 0.6667, 0.3735], ["N", 0.3333, 1.0, 0.3735], ["N", 0.1667, 0.1667, 0.3735], ["N", 0.3333, 0.5, 0.3735], ["N", 0.5, 0.8333, 0.3735], ["N", 0.5, 0.3333, 0.3735], ["N", 0.6667, 0.6667, 0.3735], ["N", 0.8333, 1.0, 0.3735], ["N", 0.6667, 0.1667, 0.3735], ["N", 0.8333, 0.5, 0.3735], ["N", 0.0, 0.8333, 0.3735], ["N", 1.0, 0.3333, 0.3735], ["H", 0.3333, 1.0, 0.3512], ["H", 0.1667, 0.1667, 0.3512], ["H", 0.3333, 0.5, 0.3512], ["H", 0.5, 0.8333, 0.3512], ["H", 0.6667, 0.6667, 0.3512], ["H", 0.6667, 0.1667, 0.3512], ["H", 0.8333, 0.5, 0.3512], ["H", 0.0, 0.8333, 0.3512], ["H", 1.0, 0.3333, 0.3512], ["Ga", 0.0038, 0.5042, 0.0007], ["Ga", 0.1686, 0.8362, 0.0001], ["Ga", 0.0075, 0.0059, 0.0001], ["Ga", 0.1689, 0.3395, 0.0006], ["Ga", 0.3354, 0.6695, 0.0008], ["Ga", 0.3355, 0.1731, 0.9996], ["Ga", 0.5031, 0.5035, 0.9987], ["Ga", 0.6676, 0.8338, 0.9996], ["Ga", 0.5046, 0.0052, 0.9995], ["Ga", 0.6656, 0.3363, 0.9998], ["Ga", 0.8383, 0.6738, 0.0008], ["Ga", 0.8354, 0.1745, 0.9997], ["N", 0.1697, 0.6702, 0.0143], ["N", 0.3359, 0.0051, 0.0127], ["N", 0.1701, 0.1731, 0.0146], ["N", 0.3377, 0.5044, 0.014], ["N", 0.5023, 0.8361, 0.0142], ["N", 0.5006, 0.3375, 0.0144], ["N", 0.6682, 0.6683, 0.0141], ["N", 0.8364, 0.0044, 0.0119], ["N", 0.6688, 0.1719, 0.0141], ["N", 0.836, 0.5036, 0.0138], ["N", 0.0044, 0.8393, 0.0148], ["N", 0.0027, 0.3382, 0.0149], ["Ga", 0.167, 0.6669, 0.0571], ["Ga", 0.3339, 0.001, 0.0563], ["Ga", 0.1675, 0.1676, 0.0571], ["Ga", 0.3344, 0.5005, 0.0568], ["Ga", 0.5004, 0.8337, 0.0568], ["Ga", 0.5001, 0.3341, 0.0569], ["Ga", 0.6664, 0.6663, 0.0568], ["Ga", 0.8338, 0.0006, 0.0562], ["Ga", 0.6669, 0.1675, 0.0568], ["Ga", 0.8335, 0.5001, 0.0568], ["Ga", 0.0007, 0.834, 0.0572], ["Ga", 0.0004, 0.3339, 0.0572], ["N", 0.0, 0.5, 0.071], ["N", 0.1667, 0.8333, 0.071], ["N", 0.0, 0.0, 0.071], ["N", 0.1667, 0.3333, 0.071], ["N", 0.3333, 0.6667, 0.071], ["N", 0.3333, 0.1667, 0.071], ["N", 0.5, 0.5, 0.071], ["N", 0.6667, 0.8333, 0.071], ["N", 0.5, 0.0, 0.071], ["N", 0.6667, 0.3333, 0.071], ["N", 0.8333, 0.6667, 0.071], ["N", 0.8333, 0.1667, 0.071], ["Ga", 0.0, 0.5, 0.1139], ["Ga", 0.1667, 0.8333, 0.1139], ["Ga", 0.0, 0.0, 0.1139], ["Ga", 0.1667, 0.3333, 0.1139], ["Ga", 0.3333, 0.6667, 0.1139], ["Ga", 0.3333, 0.1667, 0.1139], ["Ga", 0.5, 0.5, 0.1139], ["Ga", 0.6667, 0.8333, 0.1139], ["Ga", 0.5, 0.0, 0.1139], ["Ga", 0.6667, 0.3333, 0.1139], ["Ga", 0.8333, 0.6667, 0.1139], ["Ga", 0.8333, 0.1667, 0.1139], ["N", 0.1667, 0.6667, 0.128], ["N", 0.3333, 1.0, 0.128], ["N", 0.1667, 0.1667, 0.128], ["N", 0.3333, 0.5, 0.128], ["N", 0.5, 0.8333, 0.128], ["N", 0.5, 0.3333, 0.128], ["N", 0.6667, 0.6667, 0.128], ["N", 0.8333, 1.0, 0.128], ["N", 0.6667, 0.1667, 0.128], ["N", 0.8333, 0.5, 0.128], ["N", 0.0, 0.8333, 0.128], ["N", 1.0, 0.3333, 0.128], ["Ga", 0.1667, 0.6667, 0.1709], ["Ga", 0.3333, 1.0, 0.1709], ["Ga", 0.1667, 0.1667, 0.1709], ["Ga", 0.3333, 0.5, 0.1709], ["Ga", 0.5, 0.8333, 0.1709], ["Ga", 0.5, 0.3333, 0.1709], ["Ga", 0.6667, 0.6667, 0.1709], ["Ga", 0.8333, 1.0, 0.1709], ["Ga", 0.6667, 0.1667, 0.1709], ["Ga", 0.8333, 0.5, 0.1709], ["Ga", 0.0, 0.8333, 0.1709], ["Ga", 1.0, 0.3333, 0.1709], ["N", 0.0, 0.5, 0.185], ["N", 0.1667, 0.8333, 0.185], ["N", 0.0, 0.0, 0.185], ["N", 0.1667, 0.3333, 0.185], ["N", 0.3333, 0.6667, 0.185], ["N", 0.3333, 0.1667, 0.185], ["N", 0.5, 0.5, 0.185], ["N", 0.6667, 0.8333, 0.185], ["N", 0.5, 0.0, 0.185], ["N", 0.6667, 0.3333, 0.185], ["N", 0.8333, 0.6667, 0.185], ["N", 0.8333, 0.1667, 0.185], ["Ga", 0.0, 0.5, 0.2279], ["Ga", 0.1667, 0.8333, 0.2279], ["Ga", 0.0, 0.0, 0.2279], ["Ga", 0.1667, 0.3333, 0.2279], ["Ga", 0.3333, 0.6667, 0.2279], ["Ga", 0.3333, 0.1667, 0.2279], ["Ga", 0.5, 0.5, 0.2279], ["Ga", 0.6667, 0.8333, 0.2279], ["Ga", 0.5, 0.0, 0.2279], ["Ga", 0.6667, 0.3333, 0.2279], ["Ga", 0.8333, 0.6667, 0.2279], ["Ga", 0.8333, 0.1667, 0.2279], ["N", 0.1667, 0.6667, 0.2419], ["N", 0.3333, 1.0, 0.2419], ["N", 0.1667, 0.1667, 0.2419], ["N", 0.3333, 0.5, 0.2419], ["N", 0.5, 0.8333, 0.2419], ["N", 0.5, 0.3333, 0.2419], ["N", 0.6667, 0.6667, 0.2419], ["N", 0.8333, 1.0, 0.2419], ["N", 0.6667, 0.1667, 0.2419], ["N", 0.8333, 0.5, 0.2419], ["N", 0.0, 0.8333, 0.2419], ["N", 1.0, 0.3333, 0.2419], ["H", 0.3333, 1.0, 0.2643], ["H", 0.1667, 0.1667, 0.2643], ["H", 0.3333, 0.5, 0.2643], ["H", 0.5, 0.8333, 0.2643], ["H", 0.6667, 0.6667, 0.2643], ["H", 0.6667, 0.1667, 0.2643], ["H", 0.8333, 0.5, 0.2643], ["H", 0.0, 0.8333, 0.2643], ["H", 1.0, 0.3333, 0.2643], ["N", 0.1526, 0.5024, 0.6988], ["Ti", 0.1268, 0.6518, 0.6805], ["O", 0.2462, 0.9125, 0.8556], ["O", 0.0296, 0.6992, 0.9121], ["O", 0.5226, 0.031, 0.8066], ["O", 0.7356, 0.4903, 0.7753], ["O", 0.3288, 0.8184, 0.9147], ["O", 0.4466, 0.4371, 0.7642], ["O", 0.6529, 0.4865, 0.7031], ["O", 0.7745, 0.8559, 0.8674], ["O", 0.6582, 0.6682, 0.7519], ["N", 0.1753, 0.5155, 0.9104], ["O", 0.2965, 0.19, 0.856], ["Ti", 0.7351, 0.716, 0.9346], ["O", 0.3303, 0.8168, 0.6964], ["Ti", 0.1661, 0.2039, 0.9382], ["O", 0.0308, 0.7458, 0.7578], ["O", 0.4947, 0.004, 0.6566], ["Ti", 0.5023, 0.8025, 0.6829], ["O", 0.0195, 0.8786, 0.8106], ["O", 0.6417, 0.9101, 0.9021], ["Ti", 0.3266, 0.5093, 0.9325], ["O", 0.5755, 0.6045, 0.8652], ["O", 0.5282, 0.9965, 0.9604], ["Ti", 0.8371, 0.0237, 0.6802], ["Ti", 0.3395, 0.0907, 0.8835], ["Ti", 0.9673, 0.8456, 0.6805], ["O", 0.479, 0.6542, 0.912], ["O", 0.3382, 0.9516, 0.752], ["N", 0.7778, 0.3902, 0.8571], ["O", 0.1194, 0.3328, 0.7452], ["Ti", 0.4972, 0.3434, 0.9373], ["Hf", 0.4296, 0.9099, 0.8451], ["O", 0.467, 0.4514, 0.6562], ["Hf", 0.7075, 0.8625, 0.7394], ["O", 0.6464, 0.8416, 0.6563], ["O", 0.3462, 0.6516, 0.6557], ["Ti", 0.9226, 0.5606, 0.7681], ["O", 0.8481, 0.8697, 0.7063], ["Ti", 0.0077, 0.0245, 0.787], ["N", 0.1682, 0.3499, 0.9588], ["Ti", 0.2037, 0.5382, 0.8701], ["O", 0.9485, 0.4409, 0.7477], ["Ti", 0.1757, 0.6935, 0.9327], ["O", 0.9792, 0.645, 0.7009], ["O", 0.8189, 0.2263, 0.8103], ["Ti", 0.8463, 0.8161, 0.8351], ["Ti", 0.5713, 0.7588, 0.8733], ["N", 0.8827, 0.8776, 0.9179], ["Ti", 0.3179, 0.9603, 0.6776], ["O", 0.0813, 0.6015, 0.859], ["Ti", 0.7027, 0.2504, 0.886], ["O", 0.0029, 0.1835, 0.9188], ["O", 0.9797, 0.5551, 0.8064], ["Ti", 0.6591, 0.1932, 0.6777], ["O", 0.0114, 0.0848, 0.8698], ["O", 0.1535, 0.9427, 0.7029], ["O", 0.5046, 0.0676, 0.8733], ["O", 0.0054, 0.5125, 0.9589], ["Hf", 0.5071, 0.8451, 0.9359], ["O", 0.8863, 0.0047, 0.8214], ["O", 0.5684, 0.88, 0.7693], ["O", 0.8428, 0.6712, 0.6579], ["Ti", 0.162, 0.9162, 0.7425], ["Ti", 0.0388, 0.8762, 0.9328], ["O", 0.6554, 0.9551, 0.7055], ["Hf", 0.1367, 0.2341, 0.8436], ["N", 0.8534, 0.6915, 0.9593], ["O", 0.345, 0.2095, 0.9587], ["O", 0.9157, 0.7081, 0.8541], ["N", 0.7401, 0.5595, 0.9101], ["O", 0.1434, 0.2133, 0.7994], ["Ti", 0.0044, 0.3564, 0.719], ["N", 0.4894, 0.6543, 0.7055], ["O", 0.3314, 0.667, 0.959], ["Ti", 0.2984, 0.4861, 0.6799], ["O", 0.9386, 0.172, 0.7028], ["Ti", 0.8605, 0.0268, 0.8932], ["O", 0.6004, 0.8862, 0.8371], ["N", 0.6553, 0.3381, 0.6563], ["N", 0.8561, 0.3954, 0.9116], ["O", 0.1884, 0.3548, 0.655], ["Ti", 0.9085, 0.3873, 0.8311], ["Hf", 0.4664, 0.3979, 0.864], ["Ti", 0.8099, 0.5014, 0.6822], ["O", 0.3437, 0.1553, 0.6563], ["O", 0.374, 0.7129, 0.8624], ["O", 0.1582, 0.8167, 0.9596], ["Hf", 0.2511, 0.2776, 0.7536], ["O", 0.5289, 0.4151, 0.822], ["Hf", 0.7251, 0.019, 0.8033], ["O", 0.0526, 0.3636, 0.8472], ["Ti", 0.5368, 0.5359, 0.7249], ["O", 0.7848, 0.1352, 0.6556], ["N", 0.6524, 0.3613, 0.9587], ["Ti", 0.4727, 0.3097, 0.6778], ["Ti", 0.8204, 0.5019, 0.9429], ["O", 0.6496, 0.8049, 0.9592], ["O", 0.0665, 0.0249, 0.9607], ["O", 0.3605, 0.3566, 0.7104], ["Ti", 0.4167, 0.9001, 0.7797], ["O", 0.3186, 0.3492, 0.9145], ["N", 0.1472, 0.0635, 0.7562], ["Ti", 0.98, 0.3396, 0.9348], ["O", 0.2836, 0.7952, 0.8079], ["O", 0.4955, 0.5029, 0.9568], ["Hf", 0.0961, 0.7578, 0.8312], ["O", 0.2938, 0.4237, 0.8582], ["O", 0.8158, 0.3409, 0.6977], ["Ti", 0.6102, 0.5288, 0.791], ["O", 0.1949, 0.0233, 0.9107], ["N", 0.501, 0.2729, 0.8968], ["O", 0.7128, 0.7013, 0.8104], ["N", 0.9649, 0.9789, 0.6574], ["N", 0.8494, 0.0015, 0.7671], ["O", 0.7934, 0.153, 0.8814], ["N", 0.1715, 0.8281, 0.6557], ["Ti", 0.8737, 0.5606, 0.885], ["O", 0.9908, 0.5272, 0.6544], ["O", 0.5048, 0.1693, 0.6986], ["O", 0.8575, 0.2245, 0.9605]]}, "structure_after_r2scan": {"lattice_angstrom": [[9.567, 5.524, 0.0], [-9.567, 5.524, 0.0], [0.0, 0.0, 45.587]], "sites_fractional": [["Ga", 0.9962, 0.4991, 0.615], ["Ga", 0.1636, 0.8293, 0.6145], ["Ga", 0.9951, 0.9966, 0.6164], ["Ga", 0.1651, 0.331, 0.615], ["Ga", 0.333, 0.662, 0.6148], ["Ga", 0.3302, 0.1628, 0.6153], ["Ga", 0.4952, 0.4937, 0.6157], ["Ga", 0.6625, 0.8318, 0.6162], ["Ga", 0.4971, 0.9984, 0.6155], ["Ga", 0.6632, 0.333, 0.6143], ["Ga", 0.8323, 0.6663, 0.6167], ["Ga", 0.8258, 0.1615, 0.6154], ["N", 0.1663, 0.6624, 0.6012], ["N", 0.3309, 0.9976, 0.601], ["N", 0.163, 0.1627, 0.6021], ["N", 0.3318, 0.4969, 0.6006], ["N", 0.4968, 0.8318, 0.6015], ["N", 0.4955, 0.3293, 0.6006], ["N", 0.6634, 0.664, 0.603], ["N", 0.8292, 0.9973, 0.6014], ["N", 0.6627, 0.1653, 0.601], ["N", 0.8305, 0.5003, 0.6011], ["N", 0.9968, 0.8312, 0.6014], ["N", 0.9954, 0.3298, 0.6026], ["Ga", 0.167, 0.6663, 0.5585], ["Ga", 0.3334, 1.0, 0.5585], ["Ga", 0.1662, 0.1658, 0.5589], ["Ga", 0.3335, 0.4998, 0.5583], ["Ga", 0.4997, 0.8334, 0.5587], ["Ga", 0.4993, 0.3328, 0.5583], ["Ga", 0.6665, 0.6664, 0.5594], ["Ga", 0.8329, 0.9996, 0.5588], ["Ga", 0.666, 0.1664, 0.5584], ["Ga", 0.833, 0.5006, 0.5585], ["Ga", 0.9993, 0.8331, 0.5587], ["Ga", 0.9993, 0.3328, 0.559], ["N", 0.0, 0.5, 0.5445], ["N", 0.1667, 0.8333, 0.5445], ["N", 0.0, 0.0, 0.5445], ["N", 0.1667, 0.3333, 0.5445], ["N", 0.3333, 0.6667, 0.5445], ["N", 0.3333, 0.1667, 0.5445], ["N", 0.5, 0.5, 0.5445], ["N", 0.6667, 0.8333, 0.5445], ["N", 0.5, 0.0, 0.5445], ["N", 0.6667, 0.3333, 0.5445], ["N", 0.8333, 0.6667, 0.5445], ["N", 0.8333, 0.1667, 0.5445], ["Ga", 0.0, 0.5, 0.5015], ["Ga", 0.1667, 0.8333, 0.5015], ["Ga", 0.0, 0.0, 0.5015], ["Ga", 0.1667, 0.3333, 0.5015], ["Ga", 0.3333, 0.6667, 0.5015], ["Ga", 0.3333, 0.1667, 0.5015], ["Ga", 0.5, 0.5, 0.5015], ["Ga", 0.6667, 0.8333, 0.5015], ["Ga", 0.5, 0.0, 0.5015], ["Ga", 0.6667, 0.3333, 0.5015], ["Ga", 0.8333, 0.6667, 0.5015], ["Ga", 0.8333, 0.1667, 0.5015], ["N", 0.1667, 0.6667, 0.4875], ["N", 0.3333, 1.0, 0.4875], ["N", 0.1667, 0.1667, 0.4875], ["N", 0.3333, 0.5, 0.4875], ["N", 0.5, 0.8333, 0.4875], ["N", 0.5, 0.3333, 0.4875], ["N", 0.6667, 0.6667, 0.4875], ["N", 0.8333, 1.0, 0.4875], ["N", 0.6667, 0.1667, 0.4875], ["N", 0.8333, 0.5, 0.4875], ["N", 0.0, 0.8333, 0.4875], ["N", 1.0, 0.3333, 0.4875], ["Ga", 0.1667, 0.6667, 0.4446], ["Ga", 0.3333, 1.0, 0.4446], ["Ga", 0.1667, 0.1667, 0.4446], ["Ga", 0.3333, 0.5, 0.4446], ["Ga", 0.5, 0.8333, 0.4446], ["Ga", 0.5, 0.3333, 0.4446], ["Ga", 0.6667, 0.6667, 0.4446], ["Ga", 0.8333, 1.0, 0.4446], ["Ga", 0.6667, 0.1667, 0.4446], ["Ga", 0.8333, 0.5, 0.4446], ["Ga", 0.0, 0.8333, 0.4446], ["Ga", 1.0, 0.3333, 0.4446], ["N", 0.0, 0.5, 0.4305], ["N", 0.1667, 0.8333, 0.4305], ["N", 0.0, 0.0, 0.4305], ["N", 0.1667, 0.3333, 0.4305], ["N", 0.3333, 0.6667, 0.4305], ["N", 0.3333, 0.1667, 0.4305], ["N", 0.5, 0.5, 0.4305], ["N", 0.6667, 0.8333, 0.4305], ["N", 0.5, 0.0, 0.4305], ["N", 0.6667, 0.3333, 0.4305], ["N", 0.8333, 0.6667, 0.4305], ["N", 0.8333, 0.1667, 0.4305], ["Ga", 0.0, 0.5, 0.3876], ["Ga", 0.1667, 0.8333, 0.3876], ["Ga", 0.0, 0.0, 0.3876], ["Ga", 0.1667, 0.3333, 0.3876], ["Ga", 0.3333, 0.6667, 0.3876], ["Ga", 0.3333, 0.1667, 0.3876], ["Ga", 0.5, 0.5, 0.3876], ["Ga", 0.6667, 0.8333, 0.3876], ["Ga", 0.5, 0.0, 0.3876], ["Ga", 0.6667, 0.3333, 0.3876], ["Ga", 0.8333, 0.6667, 0.3876], ["Ga", 0.8333, 0.1667, 0.3876], ["N", 0.1667, 0.6667, 0.3735], ["N", 0.3333, 1.0, 0.3735], ["N", 0.1667, 0.1667, 0.3735], ["N", 0.3333, 0.5, 0.3735], ["N", 0.5, 0.8333, 0.3735], ["N", 0.5, 0.3333, 0.3735], ["N", 0.6667, 0.6667, 0.3735], ["N", 0.8333, 1.0, 0.3735], ["N", 0.6667, 0.1667, 0.3735], ["N", 0.8333, 0.5, 0.3735], ["N", 0.0, 0.8333, 0.3735], ["N", 1.0, 0.3333, 0.3735], ["H", 0.3333, 1.0, 0.3512], ["H", 0.1667, 0.1667, 0.3512], ["H", 0.3333, 0.5, 0.3512], ["H", 0.5, 0.8333, 0.3512], ["H", 0.6667, 0.6667, 0.3512], ["H", 0.6667, 0.1667, 0.3512], ["H", 0.8333, 0.5, 0.3512], ["H", 0.0, 0.8333, 0.3512], ["H", 1.0, 0.3333, 0.3512], ["Ga", 0.0043, 0.5024, 0.0004], ["Ga", 0.1691, 0.8346, 0.9999], ["Ga", 0.0089, 0.0045, 0.0001], ["Ga", 0.1691, 0.3379, 0.0006], ["Ga", 0.336, 0.668, 0.0008], ["Ga", 0.3363, 0.1714, 0.9997], ["Ga", 0.5029, 0.5017, 0.9988], ["Ga", 0.6683, 0.8319, 0.9997], ["Ga", 0.5056, 0.0032, 0.9995], ["Ga", 0.6659, 0.3351, 0.9998], ["Ga", 0.8387, 0.6719, 0.0008], ["Ga", 0.8359, 0.173, 0.9998], ["N", 0.1701, 0.6689, 0.0142], ["N", 0.3367, 0.0035, 0.0127], ["N", 0.1711, 0.1719, 0.0146], ["N", 0.338, 0.5031, 0.0141], ["N", 0.503, 0.8343, 0.0143], ["N", 0.5011, 0.3363, 0.0145], ["N", 0.6688, 0.6665, 0.0142], ["N", 0.8374, 0.003, 0.0119], ["N", 0.6692, 0.1706, 0.0141], ["N", 0.8368, 0.5021, 0.0139], ["N", 0.0053, 0.8379, 0.0147], ["N", 0.0032, 0.3369, 0.0149], ["Ga", 0.167, 0.6669, 0.057], ["Ga", 0.334, 0.0008, 0.0563], ["Ga", 0.1676, 0.1676, 0.057], ["Ga", 0.3344, 0.5003, 0.0568], ["Ga", 0.5004, 0.8334, 0.0568], ["Ga", 0.5001, 0.334, 0.0569], ["Ga", 0.6664, 0.6661, 0.0568], ["Ga", 0.8339, 0.0005, 0.0561], ["Ga", 0.6669, 0.1674, 0.0567], ["Ga", 0.8336, 0.5, 0.0567], ["Ga", 0.0007, 0.8339, 0.0571], ["Ga", 0.0005, 0.3339, 0.0572], ["N", 0.0, 0.5, 0.071], ["N", 0.1667, 0.8333, 0.071], ["N", 0.0, 0.0, 0.071], ["N", 0.1667, 0.3333, 0.071], ["N", 0.3333, 0.6667, 0.071], ["N", 0.3333, 0.1667, 0.071], ["N", 0.5, 0.5, 0.071], ["N", 0.6667, 0.8333, 0.071], ["N", 0.5, 0.0, 0.071], ["N", 0.6667, 0.3333, 0.071], ["N", 0.8333, 0.6667, 0.071], ["N", 0.8333, 0.1667, 0.071], ["Ga", 0.0, 0.5, 0.1139], ["Ga", 0.1667, 0.8333, 0.1139], ["Ga", 0.0, 0.0, 0.1139], ["Ga", 0.1667, 0.3333, 0.1139], ["Ga", 0.3333, 0.6667, 0.1139], ["Ga", 0.3333, 0.1667, 0.1139], ["Ga", 0.5, 0.5, 0.1139], ["Ga", 0.6667, 0.8333, 0.1139], ["Ga", 0.5, 0.0, 0.1139], ["Ga", 0.6667, 0.3333, 0.1139], ["Ga", 0.8333, 0.6667, 0.1139], ["Ga", 0.8333, 0.1667, 0.1139], ["N", 0.1667, 0.6667, 0.128], ["N", 0.3333, 1.0, 0.128], ["N", 0.1667, 0.1667, 0.128], ["N", 0.3333, 0.5, 0.128], ["N", 0.5, 0.8333, 0.128], ["N", 0.5, 0.3333, 0.128], ["N", 0.6667, 0.6667, 0.128], ["N", 0.8333, 1.0, 0.128], ["N", 0.6667, 0.1667, 0.128], ["N", 0.8333, 0.5, 0.128], ["N", 0.0, 0.8333, 0.128], ["N", 1.0, 0.3333, 0.128], ["Ga", 0.1667, 0.6667, 0.1709], ["Ga", 0.3333, 1.0, 0.1709], ["Ga", 0.1667, 0.1667, 0.1709], ["Ga", 0.3333, 0.5, 0.1709], ["Ga", 0.5, 0.8333, 0.1709], ["Ga", 0.5, 0.3333, 0.1709], ["Ga", 0.6667, 0.6667, 0.1709], ["Ga", 0.8333, 1.0, 0.1709], ["Ga", 0.6667, 0.1667, 0.1709], ["Ga", 0.8333, 0.5, 0.1709], ["Ga", 0.0, 0.8333, 0.1709], ["Ga", 1.0, 0.3333, 0.1709], ["N", 0.0, 0.5, 0.185], ["N", 0.1667, 0.8333, 0.185], ["N", 0.0, 0.0, 0.185], ["N", 0.1667, 0.3333, 0.185], ["N", 0.3333, 0.6667, 0.185], ["N", 0.3333, 0.1667, 0.185], ["N", 0.5, 0.5, 0.185], ["N", 0.6667, 0.8333, 0.185], ["N", 0.5, 0.0, 0.185], ["N", 0.6667, 0.3333, 0.185], ["N", 0.8333, 0.6667, 0.185], ["N", 0.8333, 0.1667, 0.185], ["Ga", 0.0, 0.5, 0.2279], ["Ga", 0.1667, 0.8333, 0.2279], ["Ga", 0.0, 0.0, 0.2279], ["Ga", 0.1667, 0.3333, 0.2279], ["Ga", 0.3333, 0.6667, 0.2279], ["Ga", 0.3333, 0.1667, 0.2279], ["Ga", 0.5, 0.5, 0.2279], ["Ga", 0.6667, 0.8333, 0.2279], ["Ga", 0.5, 0.0, 0.2279], ["Ga", 0.6667, 0.3333, 0.2279], ["Ga", 0.8333, 0.6667, 0.2279], ["Ga", 0.8333, 0.1667, 0.2279], ["N", 0.1667, 0.6667, 0.2419], ["N", 0.3333, 1.0, 0.2419], ["N", 0.1667, 0.1667, 0.2419], ["N", 0.3333, 0.5, 0.2419], ["N", 0.5, 0.8333, 0.2419], ["N", 0.5, 0.3333, 0.2419], ["N", 0.6667, 0.6667, 0.2419], ["N", 0.8333, 1.0, 0.2419], ["N", 0.6667, 0.1667, 0.2419], ["N", 0.8333, 0.5, 0.2419], ["N", 0.0, 0.8333, 0.2419], ["N", 1.0, 0.3333, 0.2419], ["H", 0.3333, 1.0, 0.2643], ["H", 0.1667, 0.1667, 0.2643], ["H", 0.3333, 0.5, 0.2643], ["H", 0.5, 0.8333, 0.2643], ["H", 0.6667, 0.6667, 0.2643], ["H", 0.6667, 0.1667, 0.2643], ["H", 0.8333, 0.5, 0.2643], ["H", 0.0, 0.8333, 0.2643], ["H", 1.0, 0.3333, 0.2643], ["N", 0.1559, 0.4987, 0.6987], ["Ti", 0.1302, 0.6464, 0.6813], ["O", 0.2483, 0.9051, 0.8556], ["O", 0.0325, 0.6964, 0.912], ["O", 0.5257, 0.0263, 0.8068], ["O", 0.7426, 0.4861, 0.776], ["O", 0.3307, 0.8154, 0.9151], ["O", 0.4494, 0.4261, 0.7633], ["O", 0.6551, 0.4845, 0.7029], ["O", 0.7757, 0.8481, 0.8675], ["O", 0.6563, 0.6588, 0.7526], ["N", 0.1774, 0.5123, 0.9104], ["O", 0.2943, 0.1819, 0.8554], ["Ti", 0.7381, 0.712, 0.9348], ["O", 0.3276, 0.8121, 0.696], ["Ti", 0.1658, 0.1995, 0.9385], ["O", 0.038, 0.7431, 0.7586], ["O", 0.4929, 0.0036, 0.6567], ["Ti", 0.5017, 0.7989, 0.6831], ["O", 0.0186, 0.8685, 0.8109], ["O", 0.6434, 0.9027, 0.9023], ["Ti", 0.3285, 0.5043, 0.933], ["O", 0.5734, 0.5947, 0.866], ["O", 0.5295, 0.9906, 0.9607], ["Ti", 0.8326, 0.0187, 0.6801], ["Ti", 0.3411, 0.0859, 0.8829], ["Ti", 0.9676, 0.8441, 0.6804], ["O", 0.4792, 0.6496, 0.9123], ["O", 0.3439, 0.9549, 0.7525], ["N", 0.7818, 0.3846, 0.8568], ["O", 0.1228, 0.3254, 0.7446], ["Ti", 0.496, 0.3375, 0.9371], ["Hf", 0.4327, 0.9051, 0.8449], ["O", 0.4678, 0.4517, 0.6554], ["Hf", 0.7002, 0.8491, 0.7388], ["O", 0.6488, 0.843, 0.6565], ["O", 0.3491, 0.6477, 0.656], ["Ti", 0.9287, 0.5566, 0.7682], ["O", 0.8474, 0.8647, 0.7063], ["Ti", 0.0027, 0.0091, 0.7874], ["N", 0.1685, 0.3459, 0.9589], ["Ti", 0.2046, 0.5316, 0.87], ["O", 0.9524, 0.4344, 0.7481], ["Ti", 0.1769, 0.6883, 0.9323], ["O", 0.983, 0.6397, 0.7016], ["O", 0.8196, 0.2169, 0.8097], ["Ti", 0.8478, 0.8071, 0.8356], ["Ti", 0.5711, 0.7511, 0.8735], ["N", 0.8858, 0.8751, 0.9186], ["Ti", 0.3139, 0.9564, 0.6769], ["O", 0.0841, 0.5975, 0.8594], ["Ti", 0.7059, 0.2437, 0.8855], ["O", 0.0039, 0.1795, 0.9195], ["O", 0.9862, 0.5493, 0.8062], ["Ti", 0.6605, 0.194, 0.6777], ["O", 0.0147, 0.076, 0.8713], ["O", 0.1558, 0.9405, 0.7031], ["O", 0.5077, 0.0654, 0.8728], ["O", 0.0054, 0.5084, 0.9589], ["Hf", 0.508, 0.8395, 0.936], ["O", 0.8961, 0.0076, 0.8223], ["O", 0.566, 0.8703, 0.7694], ["O", 0.8453, 0.6708, 0.658], ["Ti", 0.1662, 0.9135, 0.7426], ["Ti", 0.0451, 0.873, 0.9326], ["O", 0.6535, 0.9505, 0.7057], ["Hf", 0.1301, 0.223, 0.844], ["N", 0.8539, 0.6856, 0.9594], ["O", 0.3471, 0.2052, 0.959], ["O", 0.9168, 0.7002, 0.8541], ["N", 0.7439, 0.557, 0.9102], ["O", 0.145, 0.2102, 0.7996], ["Ti", 0.0076, 0.3507, 0.7191], ["N", 0.4971, 0.658, 0.7064], ["O", 0.3318, 0.6625, 0.9592], ["Ti", 0.3017, 0.4768, 0.6793], ["O", 0.9332, 0.167, 0.703], ["Ti", 0.861, 0.0153, 0.8939], ["O", 0.6035, 0.8808, 0.8374], ["N", 0.6588, 0.3387, 0.6562], ["N", 0.8583, 0.392, 0.9115], ["O", 0.1865, 0.3483, 0.6549], ["Ti", 0.9088, 0.3782, 0.8301], ["Hf", 0.4632, 0.3901, 0.8627], ["Ti", 0.8149, 0.4996, 0.682], ["O", 0.3439, 0.1534, 0.6563], ["O", 0.3765, 0.7076, 0.8627], ["O", 0.1576, 0.8131, 0.9596], ["Hf", 0.2459, 0.2698, 0.7597], ["O", 0.5276, 0.4105, 0.8211], ["Hf", 0.7265, 0.0088, 0.8034], ["O", 0.0495, 0.3552, 0.8477], ["Ti", 0.5368, 0.5285, 0.7245], ["O", 0.7845, 0.1338, 0.6556], ["N", 0.6531, 0.3586, 0.9587], ["Ti", 0.4738, 0.3097, 0.6779], ["Ti", 0.8207, 0.497, 0.9429], ["O", 0.6497, 0.7992, 0.9595], ["O", 0.0698, 0.0223, 0.9609], ["O", 0.3681, 0.3641, 0.7073], ["Ti", 0.4193, 0.8973, 0.7798], ["O", 0.3187, 0.3452, 0.915], ["N", 0.1472, 0.0569, 0.7575], ["Ti", 0.9781, 0.3322, 0.9345], ["O", 0.2878, 0.7896, 0.808], ["O", 0.4932, 0.4974, 0.9572], ["Hf", 0.0991, 0.7502, 0.8313], ["O", 0.2896, 0.4137, 0.8581], ["O", 0.8147, 0.3389, 0.698], ["Ti", 0.6139, 0.5244, 0.7901], ["O", 0.1969, 0.0179, 0.9107], ["N", 0.4979, 0.268, 0.8966], ["O", 0.7128, 0.695, 0.8109], ["N", 0.9642, 0.9773, 0.6576], ["N", 0.8432, 0.9808, 0.768], ["O", 0.7956, 0.1477, 0.8826], ["N", 0.1676, 0.8249, 0.6556], ["Ti", 0.8767, 0.5536, 0.8849], ["O", 0.9891, 0.5232, 0.6549], ["O", 0.5081, 0.1745, 0.6987], ["O", 0.8567, 0.2201, 0.9606]]}, "definitions": "The barrier for holes is the channel's valence edge less the insulator's, and that for electrons is the insulator's conduction edge less the channel's. By our own rule, the glass's valence edge passes over one filled level for every 20 anions, which in oxides usually puts it 0.2 to 0.7 eV under the highest, and with nitrogen can put it further. Its conduction edge passes over up to as many empty levels that are spread over fewer than ten atoms.", "run_times": ["r²SCAN and HSE06 on the channel's crystal (4 atoms): 11 s on 16 vCPUs (Intel Xeon).", "melt, quench and vibrations of the glass with PET-MAD, 6 runs (110 atoms): 1,026 to 2,282 s each on 4 vCPUs (AMD EPYC, Intel Xeon).", "r²SCAN relaxation of the glass in the DFT code, 6 runs (110 atoms): 289 to 811 s each on 16 vCPUs (AMD EPYC, Intel Xeon).", "levels of the glass in the DFT code, once with HSE06 and twice with dielectric-dependent PBE0, 6 runs (110 atoms): 410 to 953 s each on 16 vCPUs (AMD EPYC).", "melt and quench of the insulator on the channel with PET-MAD, 10 runs (289 atoms): 1,059 to 1,849 s each on 16 vCPUs (AMD EPYC, Intel Xeon).", "r²SCAN relaxation of the stack in the DFT code, 10 runs (379 atoms): 529 to 1,049 s each on 16 vCPUs (AMD EPYC, Intel Xeon)."]}